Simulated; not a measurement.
{"formula": "Mo2Se3S", "space_group": "P3m1", "property": "point defect", "of": {"defect": "interstitial Se"}, "method": {"name": "HSE06 supercell at one k-point, with the atoms held where r²SCAN+rVV10 left them after a search in PBEsol, and corrected for its size", "program": "VASP 6.6.1, with our DFT code for the band gap and the permittivities, and pydefect 0.10.1 for the correction", "known_error": "This sort of defect wasn't checked systematically, but donors' levels deeper than 0.1 eV were 0.3 eV from measured ones on average, and anion vacancies' 0.5 eV."}, "notes": ["Charges from +2 to −2 were calculated, in a supercell of 54 atoms whose images lie 9.8 Å apart. There, at one mean-value k-point, away from Γ, VASP relaxed 22 defect structures with PBEsol, and then, with r²SCAN+rVV10, the best at each charge that the defect held. A relaxation stops, often at its first step in the second functional, once it is predicted to gain under 4 meV more in the first or 8 meV in the second, and that gain is counted. One that runs out of steps may have up to 50 meV left. The size correction (after Kumagai and Oba) uses a static permittivity of 6.6 to 16.1 by axis.", "Each charge's spin was chosen in PBEsol, at a k-point that splits degenerate levels, so a higher one may be the true one. Only its likeliest places were calculated, so a lower one may have been missed. Only the nearest neighbours are listed, so longer bonds may be left out."], "caution": "Some of these results are doubtful; see the notes after them.", "structure": {"cell": {"a": 3.271, "c": 12.923}, "sites": [["Mo", "1a", 0, 0, 0], ["Mo", "1b", "1/3", "2/3", 0.4902], ["Se", "1a", 0, 0, 0.361], ["Se", "1a", 0, 0, 0.6193], ["Se", "1b", "1/3", "2/3", 0.8699], ["S", "1b", "1/3", "2/3", 0.117]], "relaxed_in": "r²SCAN+rVV10", "starting_structure": "a calculated one from the Open Quantum Materials Database"}, "values": {"host_band_gap_eV": 1.22, "stable_charges": [1, 0, -2], "transition_levels": [{"charges": "+1/0", "above_valence_band_eV": 0.29, "below_conduction_band_eV": 0.93}, {"charges": "0/-2", "above_valence_band_eV": 1.17, "below_conduction_band_eV": 0.05}]}, "ground_state": {"method": "r²SCAN+rVV10", "program": "our DFT code", "energy_above_hull_meV_per_atom": 7, "magnetic_order": "none"}, "notes_on_the_results": {"notes": ["VASP then ran HSE06 on five of the defect's structures and on the perfect cell, with the atoms held. Those are the states that were stable in r²SCAN or might become so, and the hybrid hasn't tested any other charge. The valence-band top is the perfect cell's highest level, moved by r²SCAN's step from its k-point to the true top, and the gap of 1.2 eV is HSE06's by our DFT code.", "As the Fermi level rises through the gap, the defect's charge goes from +1 to 0, then −2. (+1/0) lies 0.29 eV above the valence-band top and 0.93 eV below the conduction-band bottom. (0/−2) lies 1.17 eV above the valence-band top and 0.05 eV below the conduction-band bottom. It takes more than one electron at once (negative U), and there the charge −1 lies 0.19 eV higher.", "Counting from the valence-band top, the study from r²SCAN+rVV10's energies, in the same gap, has (+1/0) at 0.28 eV; (0/−2) at 1.01 eV.", "At a charge of −2, it has 6 Se at 2.64 to 2.71 Å. At a charge of 0, it has 1 S at 2.15 Å and 1 Se at 2.38 Å. At a charge of +1, with one unpaired electron and 60% of the atoms' spin on one Se and one Mo, it has 1 S at 2.16 Å and 1 Se at 2.42 Å.", "At a charge of +2 and 0 at least one starting structure didn't settle, or rearranged the whole cell, and is left out. That near the conduction-band bottom, and at so high a charge, (0/−2) may not lie in the gap at all, given the error of the correction for the cell's size.", "The remaining notes are on the crystal's structure and ground state.", "At its size, the gap in r²SCAN+rVV10 is typically 20 to 40% too narrow, by our tests, and can be under half the real one."]}, "run_times": {"this_property": ["Our DFT code, r²SCAN single point, 2 runs (6 atoms): 4 s (98 k-points) and 7 s (432 k-points) on 4 vCPUs (AMD EPYC).", "Our DFT code, r²SCAN single point with band energies, 3 runs (6 atoms, 225 k-points): from 5 s (bands at 12 k-points) to 13 s (bands at 123 k-points) on 4 vCPUs (AMD EPYC), summing to 27 s.", "Our DFT code, HSE06 single point with band energies (6 atoms, 144 k-points, bands at 2 k-points): 42 s on 16 vCPUs (AMD EPYC).", "Our DFT code, HSE06 single point (6 atoms, 144 k-points): 31 s on 16 vCPUs (AMD EPYC).", "Our DFT code, r²SCAN DFPT Γ-point phonons, permittivity and Born charges with their ground state (6 atoms, 225 k-points, 225-point k-mesh for the density and further k-points of its own for the field's response): 28 s on 16 vCPUs (AMD EPYC).", "pydefect, finite-size charge corrections, 22 runs: 2 to 3 s each on 4 vCPUs (AMD EPYC), summing to 50 s.", "Its runs, timed or not, include those on the perfect crystal, and the semilocal search for the defect's structures."]}}